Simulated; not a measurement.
{"subject": "Segregation of S in place of Ti to the coherent interface of C54 TiSi2(001) with O-terminated α-quartz SiO2(0001)", "series": ["Guests in place of Ti at the coherent interface of C54 TiSi2(001) with O-terminated α-quartz SiO2(0001), in which the guest changes", "S in place of Ti at the interfaces of TiSi2 (C54), in which the other material or the faces that meet changes"], "method": "Plane-wave PAW r²SCAN, at a cutoff of 540 eV, with no spin–orbit coupling, zero-point energy or entropy. The periodic cell has 108 sites and one guest for every 0.59 nm² of the interface, 8.2 Å from its images. Its size is fixed, and its second interface, whose atoms are held, is 12.8 Å away across the TiSi2. The learned potential PET-MAD proposed forms at the interface from 38 starts. r²SCAN relaxed 7 of those forms, mostly the likeliest to be lowest. The perfect crystal, in a cell of 96 sites, was searched likewise. Throughout, the perfect crystal included, the guest replaces one Ti atom. It may prefer another sort of site, which isn't compared here. A guest beside a vacancy wasn't tried, and a large one may lie lower there. Nor was it tried on the sites of the SiO2 or inside that, where it may lie lower. Relaxations ran to 0.015 eV/Å, looser than the program's default, on 6 k-points with a Gaussian smearing of 0.25 eV. Each energy is a single point on 41 k-points, at a smearing of 0.15 eV, with a search for lower electronic states, extrapolated to no smearing. In those the program solves a few k-points and interpolates to the rest, which isn't its default, and the search's trials take a coarser mesh. The other cells' meshes are about as dense. The other methods are such single points on r²SCAN's lowest structures, scaled to their own volume of TiSi2: PBEsol (510 eV, lengths × 0.996) and RPBE (510 eV, lengths × 1.0114). Neighbours are an element's atoms up to 1.25 times as far as its nearest. A Bader charge is left out where the program warned that the basins are ill-defined. A segregation energy is a form's energy less that of the guest's lowest form in the perfect crystal, so a negative one means that the interface binds it. Whether the guest would dissolve or precipitate isn't tested.", "known_errors": "In our tests on 6 cases at interfaces, twice the area moved the lowest segregation energy by 0.04 eV on average (8% of the mean size, and at most 0.11 eV), and the change in the work of separation by 0.07 eV on average (8% of the mean size, and at most 0.18 eV). Harder searches on other potentials found a form over 0.05 eV lower, in the bulk or at the interface, in none of 20 random cases, and on the faces in 4 of 20. None of those tests had a compound wire or SiO2. ", "lab_check": "Too few measurements could be compared to pass or fail our segregation energies at interfaces. Against the only one, a loosely measured enthalpy at Al's interface with Al₂O₃, r²SCAN bound the guest too weakly, by 57% of the measured size.", "clean_interface": {"method": "r²SCAN", "surface_cells_of_wire_and_partner": [1, 1], "angle_between_their_shortest_lattice_vectors_deg": 0.1, "wire_strain_percent": 0, "partner_principal_strains_percent": [-2.9, -3.4], "wire_thickness_A": 12.8, "partner_thickness_A": 11.4, "wire_atoms_in_a_full_layer": 9, "wire_atoms_added_at_the_interface": -6, "wires_outer_layers": [{"atoms": 3, "spacing_from_the_partners_first_layer_A": 0.36}, {"atoms": 9, "spacing_from_the_partners_first_layer_A": 2.23}], "pairs_across_the_interface": {"Si-O": {"shortest_A": 1.65, "within_2.12_A": {"pairs_per_nm2": 6.8, "mean_A": 1.7}}, "Si-Si": {"shortest_A": 2.88}, "Ti-O": {"shortest_A": 1.94, "within_2.71_A": {"pairs_per_nm2": 11.9, "mean_A": 2.22}}, "Ti-Si": {"shortest_A": 2.91, "within_3.25_A": {"pairs_per_nm2": 3.4, "mean_A": 3.07}}}, "work_of_separation_J_m2": 6.42, "parted_face": "The faces keep the interface's own arrangement or number of atoms, so they aren't both perfect.", "work_of_adhesion_against_a_perfect_face_J_m2": 6.09, "work_of_parting_one_layer_within_the_wire_J_m2": 3.26, "bonds_that_the_partners_bare_face_formed_A": {"O-O": [1.61, 1.61, 1.61]}, "found_by": "learned potentials' searches over translations and the number of the wire's formula units, with the lowest forms relaxed in r²SCAN. The orientation and termination were chosen, and the interface was kept sharp."}, "doubts": ["Some of these results are doubtful; see the notes after them."], "in_the_perfect_crystal": [{"form": "in place of Ti", "r²SCAN": {"site_without_the_guest": {"neighbours": "10 Si at a mean 2.67 Å and 4 Ti at a mean 3.19 Å", "Voronoi_volume_A3": 14.0}, "guest_off_that_site_A": 0.98, "guest_to_neighbours_A": {"Si": [2.15, 2.15], "Ti": [2.62, 2.62]}, "guest_Voronoi_volume_A3": 15.4, "largest_move_of_the_host_A": 0.37, "guest_Bader_charge_e": -1.48}}], "at_the_interface": [{"form": "in place of Ti, 0.3 Å from the plane (the tightest site)", "such_places_per_nm2": 1.7, "note": "The guest has parted from the site that it emptied or the atom that it pushed out, so this is two defects.", "r²SCAN": {"site_without_the_guest": {"neighbours": "2 O at a mean 1.97 Å and 4 Si at a mean 2.66 Å", "Voronoi_volume_A3": 11.9}, "guest_off_that_site_A": 4.22, "guest_to_neighbours_A": {"Si": [2.21, 2.3], "Ti": [2.5, 2.66], "O": [2.83, 2.94, 3.25, 3.33, 3.39]}, "guest_Voronoi_volume_A3": 17.4, "largest_move_of_the_host_A": 1.08, "guest_Bader_charge_e": -1.26, "segregation_energy_eV": -2.83}}, {"form": "off its site, on the plane, with one Ti site left empty 2.7 Å away", "such_places_per_nm2": 1.7, "r²SCAN": {"site_without_the_guest": {"neighbours": "1 O at a mean 2.18 Å and 9 Si at a mean 2.68 Å", "Voronoi_volume_A3": 14.0}, "guest_off_that_site_A": 2.67, "guest_to_neighbours_A": {"Si": [2.12, 2.21], "Ti": [2.58]}, "guest_Voronoi_volume_A3": 18.0, "largest_move_of_the_host_A": 0.54, "guest_Bader_charge_e": -1.37, "segregation_energy_eV": -2.75}}, {"form": "off its site, 0.1 Å from the plane, towards the SiO2, with one Ti site (the roomiest) left empty 3.0 Å away", "such_places_per_nm2": 1.7, "r²SCAN": {"site_without_the_guest": {"neighbours": "1 O at a mean 2.34 Å, 9 Si at a mean 2.74 Å and 3 Ti at a mean 3.15 Å", "Voronoi_volume_A3": 14.7}, "guest_off_that_site_A": 3.01, "guest_to_neighbours_A": {"Si": [2.16, 2.23], "Ti": [2.56], "O": [2.74, 2.75, 3.08, 3.12, 3.39]}, "guest_Voronoi_volume_A3": 17.9, "largest_move_of_the_host_A": 0.42, "guest_Bader_charge_e": -1.29, "segregation_energy_eV": -2.64}}, {"form": "off its site, on the plane, with one Ti site left empty 2.6 Å away", "such_places_per_nm2": 1.7, "r²SCAN": {"site_without_the_guest": {"neighbours": "1 O at a mean 2.04 Å and 8 Si at a mean 2.75 Å", "Voronoi_volume_A3": 14.4}, "guest_off_that_site_A": 2.65, "guest_to_neighbours_A": {"Si": [2.15, 2.21], "Ti": [2.65], "O": [2.69, 2.76, 2.99, 3.09]}, "guest_Voronoi_volume_A3": 17.7, "largest_move_of_the_host_A": 0.59, "guest_Bader_charge_e": -1.3, "segregation_energy_eV": -1.84}}, {"form": "in place of Ti, on the plane (the tightest site)", "such_places_per_nm2": 1.7, "r²SCAN": {"site_without_the_guest": {"neighbours": "2 O at a mean 1.97 Å and 4 Si at a mean 2.66 Å", "Voronoi_volume_A3": 11.9}, "guest_off_that_site_A": 0.75, "guest_to_neighbours_A": {"Si": [2.16, 2.17], "Ti": [2.58, 2.62], "O": [2.66, 2.81, 2.85, 3.08, 3.16]}, "guest_Voronoi_volume_A3": 14.8, "largest_move_of_the_host_A": 0.55, "segregation_energy_eV": -1.83}}], "lowest_form": {"segregation_energy_eV": {"r²SCAN": -2.75, "PBEsol": -2.39, "RPBE": -2.46}, "agreement": "The methods agree on the sign. In r²SCAN, PBEsol and RPBE the interface binds the guest. They span 0.36 eV, or 13% of the largest."}, "cohesion": {"method": "The cell is parted between its two materials by 13 Å of vacuum, with a dipole correction, and relaxed. The change in the work of separation is the guest's energy on the faces less that in its lowest form at the interface (Rice and Wang's measure), so a positive one strengthens it and a negative one embrittles it. This is ideal brittle parting, with no plasticity, and it matters only as far as the guest gathers there. r²SCAN relaxed 4 of the potential's forms on the faces. The two materials stay joined at the cell's second interface.", "lab_check": "This sort missed its lab check, of the sign of a guest's effect on adhesion. With the guest in the lowest form that counted on either face, r²SCAN (in some cases r²SCAN+rVV10) had the right sign in 12 of 13 cases where it lowers a measured adhesion, and in 6 of 11 where it raises one (3 of 11 before we found values on oxides' faces unsound, and stopped counting them). With the guest kept on the wire's face those were 9 of 13 and 9 of 11. Most of the measurements are loose, and a bare face can be far more reactive than a real one.", "doubts": ["The bare oxygen-rich face is far more reactive than a real one, and the lowest way of pairing its oxygens wasn't searched for.", "Some of these results are doubtful; see the notes after them."], "with_the_guest_on_the_face_of_the_wire": {"form": "0.4 Å beneath the outermost plane of the face of TiSi2, though open to the vacuum, with one Ti site left empty 1.6 Å away", "r²SCAN": {"site_without_the_guest": {"neighbours": "4 Si at a mean 2.66 Å and 2 Ti at a mean 2.91 Å"}, "guest_off_that_site_A": 1.57, "guest_to_neighbours_A": {"Si": [2.2, 2.21], "Ti": [2.75, 2.79]}, "largest_move_of_the_host_A": 1.46, "guest_Bader_charge_e": -1.38, "change_in_work_function_eV": 0.45, "segregation_energy_eV": -6.36}, "change_in_work_of_separation_eV_per_guest": {"r²SCAN": -3.62, "PBEsol": -3.94, "RPBE": -3.58}, "at_this_coverage": {"r²SCAN": {"J_m2": -0.98, "percent_of_the_clean_work": -15.3}}, "agreement": "The methods agree on the sign. In r²SCAN, PBEsol and RPBE it lowers the work of this parting, which may not be the easiest. They span 0.36 eV, or 9% of the largest."}, "with_the_guest_on_the_face_of_the_other_material": "No value is given. That parting may be the easier one.", "notes_on_the_results": {"doubts": ["Relaxed again without the guest, the host of the form on the TiSi2 ends in another form, 0.17 eV below the clean parted cell in r²SCAN. The guest's energies there count from that host. If it takes that form only once the guest has gone, they're too high by as much.", "A form that counts on the faces moves three or more of the host's atoms by over 0.6 Å in this narrow cell, so its energy may depend on the coverage. ", "In r²SCAN and RPBE, on the faces, the cell without the guest is magnetic, which may be an artefact.", "The clean TiSi2 parts more easily within itself, so this isn't where the joint would break, and its own atoms may also gain by staying on the other face.", "So its faces are metastable, and the value of a guest that disturbs them is unsure by up to about 1.6 eV."]}}, "structure": {"about": "The lowest form at the interface, relaxed in r²SCAN, in Å, from the guest outwards. The interface is normal to z.", "cell": [[7.115, 4.132, 0.0], [-7.158, 4.132, 0.0], [-1.769, 0.437, 24.259]], "atoms": "S 0.00 0.00 0.00; Si 0.27 1.52 -1.45; Si -0.09 -1.72 -1.39; Ti -2.25 -0.13 -1.26; Si -1.82 -1.97 0.68; O 2.74 -0.40 1.02; O -0.74 -2.22 1.89; O -2.68 -0.60 1.25; O -0.86 0.62 2.97; O 2.11 2.02 1.80; Si -2.36 0.50 2.49; Si 2.56 0.58 2.30; Si -1.01 -0.75 -3.41; Si -2.15 2.68 -1.26; Si 1.44 0.52 -3.35; O 1.57 -0.10 3.39; Si 2.48 2.62 -1.42; Si 3.49 -1.74 0.48; O -2.91 1.87 1.86; Ti -1.11 1.97 -3.45; Si 0.15 0.07 4.12; Ti 0.15 4.03 -1.20; Si 0.06 -3.58 2.30; Ti 1.33 -2.19 -3.42; Si -3.46 0.58 -3.38; O -0.34 -1.36 4.69; O -3.25 -0.05 3.70; Ti -4.85 -0.57 0.74; Si -4.66 1.13 -1.24; Si 3.67 -0.73 -3.28; Si 1.31 3.37 -3.44; O 3.99 0.73 3.05; Si 4.87 1.06 -1.26; O -0.83 3.87 3.40; Ti 3.75 1.95 -3.41; O 0.18 1.06 5.39; Si -1.11 0.57 -5.55; Si 1.34 -0.75 -5.54; O 1.83 2.88 4.72; Ti 1.28 1.95 -5.52; Ti -1.08 -2.16 -5.54; O -2.82 2.76 4.71; Si -4.75 0.16 4.22; O -5.61 0.75 2.95; Si -1.17 -1.89 5.98; Si 4.92 0.03 4.16; Si 1.06 2.26 6.01; Si -3.44 -0.77 -5.53; Si 3.62 0.55 -5.53; Si 1.29 -3.55 -5.54; O -6.78 -0.16 0.88; Ti 3.68 -2.15 -5.50; O -2.13 -0.75 6.59; Si 6.08 0.55 -3.44; O 2.61 -0.66 6.62; O -4.74 1.19 5.46; Si -3.67 2.28 6.00; O 0.12 3.38 6.66; O 5.06 1.01 5.42; O -0.16 -2.36 7.14; O 2.13 1.79 7.12; Ti 0.09 -0.10 -7.66; O -2.66 1.72 7.12; Si -2.08 0.36 7.77; Si -2.26 1.29 -7.65; Si 0.04 2.64 -7.68; Si -2.32 -1.48 -7.68; Si 2.51 1.29 -7.65; Si 0.14 -2.85 -7.66; Si 2.45 -1.49 -7.67; Si 2.69 0.44 7.80; Si 6.07 -0.77 -5.55; O -0.57 0.56 8.30; Ti -4.67 -0.10 -7.65; Ti 4.85 -0.09 -7.67; O 1.81 -0.02 9.07; O 4.20 0.60 8.32; O -2.94 -0.09 9.05; Si 0.30 0.08 9.59; O -5.31 0.53 8.30; Si 0.04 1.31 -9.79; Si 0.06 -1.52 -9.77; O -0.58 4.12 9.10; Ti -2.33 -0.09 -9.84; Ti 2.43 -0.09 -9.84; O -0.16 -1.29 10.28; Si -6.83 0.39 7.80; Si 2.41 2.61 -9.76; Si 2.44 -2.83 -9.79; Si -4.45 0.05 9.59; O 0.18 1.22 10.77; Si 5.06 0.09 9.60; O -2.56 2.85 10.28; Si 4.79 1.31 -9.80; Si 4.81 -1.52 -9.77; O -2.17 -2.90 10.78; O -4.92 -1.30 10.28; O -4.55 1.20 10.76; Si -0.94 -0.81 -11.79; Si 1.16 0.71 -11.98; Ti 7.19 -0.09 -9.84; Ti -0.51 -1.80 12.06; Si 1.42 3.32 -11.79; Si 3.82 -0.82 -11.79; Ti 1.84 2.32 12.06; Si -3.58 0.71 -11.99; Ti -2.91 2.33 12.06; Si 5.92 0.70 -11.97"}, "notes_on_the_results": {"doubts": ["A form at the interface that relaxed about 0.1 eV lower isn't counted, since in it the guest and another defect lie apart."]}, "run_times": ["relaxations with the learned potential PET-MAD, which propose the guest's sites, 3 runs (96 to 108 atoms): 74 to 277 s each on 16 vCPUs (AMD EPYC, Intel Xeon).", "r²SCAN relaxation, 26 runs (96 to 108 atoms): 93 to 2,746 s each on 8 vCPUs (AMD EPYC, Intel Xeon).", "r²SCAN single point, with a search for lower electronic states, in the DFT code, 7 runs (96 to 108 atoms): 337 to 1,797 s each on 8 vCPUs (AMD EPYC, Intel Xeon).", "PBEsol stresses of the perfect crystal, for its lattice, in the DFT code (6 atoms): 76 s on 16 vCPUs (AMD EPYC).", "PBEsol single point, with a search for lower electronic states, in the DFT code, 6 runs (96 to 108 atoms): 206 to 660 s each on 8 vCPUs (AMD EPYC, Intel Xeon).", "RPBE stresses of the perfect crystal, for its lattice, in the DFT code (6 atoms): 59 s on 16 vCPUs (AMD EPYC).", "RPBE single point, with a search for lower electronic states, in the DFT code, 4 runs (96 to 108 atoms): 172 to 623 s each on 8 vCPUs (AMD EPYC, Intel Xeon).", "r²SCAN single point, with a search for lower electronic states, in the DFT code, in which at least one calculation stopped for want of memory (108 atoms): 1,412 s on 8 vCPUs (Intel Xeon).", "r²SCAN single point, with a search for lower electronic states, in the DFT code, 2 runs (108 atoms): 38 to 44 s each on one H100.", "r²SCAN single point, with a search for lower electronic states, in the DFT code, 3 runs (108 atoms): 32 to 42 s each on one H200.", "PBEsol single point, with a search for lower electronic states, in the DFT code, 2 runs (108 atoms): 22 to 29 s each on one H200.", "RPBE single point, with a search for lower electronic states, in the DFT code, in which at least one calculation stopped for want of memory, 2 runs (108 atoms): 225 to 375 s each on 8 vCPUs (AMD EPYC, Intel Xeon).", "RPBE single point, with a search for lower electronic states, in the DFT code, 3 runs (108 atoms): 21 to 28 s each on one H200.", "RPBE single point, with a search for lower electronic states, in the DFT code (108 atoms): 24 s on one H100."]}